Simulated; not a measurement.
{"material": "CuZn on ZnO(10-10)", "family": "contacts to zinc oxide and gallium oxide", "design": {"semiconductor": "ZnO", "face": "(10-10)", "contact": "CuZn"}, "name": "CuZn on ZnO(10-10)", "semiconductor": "ZnO", "semiconductor_face": "(10-10)", "contact": "CuZn", "contact_structure": "relaxed from COD 9008814", "contact_space_group": "Pm-3m", "spin": "none, so any magnetic order is left out", "terminating_element": null, "segregated_element": null, "method": "Periodic cells of alternating semiconductor and contact, each with two interfaces and its own orientation of the contact, which takes the strain. The learned potential PET-MAD chose each cell's endings and arrangement. Our DFT code then relaxed all but the semiconductor's middle in r²SCAN (PAW, 480 eV). A barrier joins r²SCAN's Fermi level to the bulk's HSE06 band edges through the electrostatic potential in that middle, with spin–orbit coupling in the valence edge. It and the interface energy are means of the cell's two interfaces. The interface energy is against the bulk semiconductor and the strained contact, whose strain energy is the learned potential's, at the chemical potentials given, which are in the middle of any range that is left free, and against the pure element for any added atoms. That with no reservoir has each cell at the potentials that favour it least, of those that the two crystals allow. A relaxation has settled once its forces are under 0.12 eV/Å and the next step promises under 0.03 eV, or once they are under 0.35 eV/Å and two steps have gained under 0.03 eV.", "check_against_measurements": {"summary": "This method failed its comparison with measurements on such contacts. Against published electron barriers of 28 contacts on ZnO and β-Ga₂O₃, it was 0.57 eV off (root mean square), and 0.28 eV too low on average. The difference between two contacts was 0.75 eV off, which is worse than the 0.25 eV of predicting none, as it makes barriers vary with the metal far more than measured ones do. Compounds and interface energies are unchecked. That comparison came before the search was made to favour stoichiometric faces, and a rerun of most of its cases was still worse than predicting none. The calculated gaps of ZnO and β-Ga₂O₃ are only 2.50 and 4.19 eV, against a measured 3.35 (as quoted in Allen's thesis, University of Canterbury, 2008) and 4.88 (as quoted by Mock et al., Physical Review B 96, 245205, 2017), so hole barriers are probably too low. So these values are this method's, and aren't known to be a real contact's.", "properties": {}}, "notes": ["with one cell, the barrier is that of the arrangement found, and another search could give a different one", "every interface is clean and at 0 K; the search lets the outer 3 to 4 Å of each crystal mix, which for a reactive metal can take up most or all of the contact, as that may be only 11 Å thick", "the search is short and can miss the lowest arrangement, and the barriers have no image lowering or band bending", "the k-mesh is shifted to leave out the zone's centre, so states at a band's very edge aren't sampled; a negative barrier means that the Fermi level lies in the band, and its size is rough", "VASP supplied the band edges' small steps from the k-mesh to the true extrema, and the spin–orbit shift", "in choosing the cells, any more or less O than a stoichiometric face has was priced at whichever end of the semiconductor's range of chemical potentials favours it least"], "caution": "Some of these results are doubtful; see the notes after them.", "electron_barrier_eV": 0.03, "hole_barrier_eV": 2.47, "hse06_band_gap_eV": 2.5, "interface_energy_J_per_m2": 1.01, "interface_energy_with_no_reservoir_J_per_m2": 1.11, "values_are": "means over the cells", "cells_without_a_result": 0, "barrier_standard_error_eV": 0.27, "barrier_standard_error_is": "from the 0.27 eV by which such a contact's cells usually scatter", "chemical_potentials_against_the_elements_eV": {"Zn": -0.11, "O": -3.16, "Cu": -0.11}, "cells": [{"contact_face": "(100)", "contact_strains_percent": [6.0, -6.4], "area_angstrom2": 33.8, "formula": "Cu16O32Zn52", "electron_barrier_eV": 0.03, "hole_barrier_eV": 2.47, "interface_energy_J_per_m2": 1.01, "k_mesh": [6, 6, 1], "largest_force_eV_per_angstrom": 0.073, "relaxation_settled": true, "thickest_mixed_layer_angstrom": 0.0, "contact_atoms": 36, "contact_atoms_over_3.6_angstrom_from_the_semiconductors": 26, "structure_from_the_learned_potential": {"lattice_angstrom": [[3.239, 5.226, 0.0], [-3.239, 5.226, 0.0], [0.01, -2.591, 36.4]], "species": ["Zn", "Zn", "Zn", "Zn", "Cu", "Cu", "Cu", "Cu", "Zn", "Zn", "Zn", "Zn", "Zn", "Zn", "O", "O", "O", "O", "Zn", "Zn", "Zn", "O", "Zn", "O", "O", "O", "Zn", "Zn", "Zn", "O", "Zn", "O", "Zn", "O", "Zn", "O", "Zn", "O", "Zn", "O", "Zn", "O", "Zn", "O", "Zn", "O", "Zn", "O", "Zn", "O", "Zn", "O", "Zn", "O", "Zn", "O", "Zn", "O", "Zn", "O", "Zn", "Zn", "O", "O", "O", "Zn", "O", "Zn", "Zn", "Zn", "O", "O", "O", "O", "Zn", "Zn", "Zn", "Zn", "Zn", "Zn", "Cu", "Cu", "Cu", "Cu", "Zn", "Zn", "Zn", "Zn", "Cu", "Cu", "Cu", "Cu", "Zn", "Zn", "Zn", "Zn", "Cu", "Cu", "Cu", "Cu"], "cartesian_positions_angstrom": [[1.37, 7.47, -15.298], [2.07, 3.755, -15.259], [-0.317, 4.981, -15.197], [0.494, 0.932, -15.192], [-0.552, 7.07, -13.832], [0.054, 2.953, -13.819], [-2.474, 4.085, -13.734], [1.747, 5.597, -13.458], [-0.4, 5.007, -12.476], [-2.586, 6.217, -12.434], [1.894, 3.392, -12.173], [1.539, 7.638, -12.063], [1.588, 5.327, -10.347], [-1.655, 5.151, -10.285], [-1.642, 3.138, -10.237], [1.659, 3.32, -10.232], [-0.008, 0.616, -9.362], [-0.036, 5.819, -9.336], [0.043, 2.607, -9.342], [-0.035, 7.798, -9.276], [-0.011, 10.444, -7.458], [0.008, 3.222, -7.482], [0.001, 5.199, -7.442], [-0.001, 8.466, -7.449], [-1.625, 5.846, -6.548], [1.615, 5.853, -6.543], [1.627, 7.834, -6.529], [-1.621, 7.827, -6.517], [1.62, 5.232, -4.657], [1.619, 3.252, -4.672], [-1.62, 5.229, -4.658], [-1.618, 3.249, -4.677], [0.0, 2.62, -3.74], [0.0, 0.64, -3.74], [0.0, 7.846, -3.74], [0.0, 5.866, -3.74], [0.0, 0.008, -1.87], [0.0, 8.479, -1.87], [0.0, 5.233, -1.87], [0.0, 3.253, -1.87], [1.619, 2.62, -0.935], [-1.619, 5.866, -0.935], [-1.619, 2.62, -0.935], [1.619, 5.866, -0.935], [-1.619, 5.233, 0.935], [-1.619, 3.253, 0.935], [1.619, 5.233, 0.935], [1.619, 3.253, 0.935], [0.0, 7.846, 1.87], [0.0, 5.866, 1.87], [0.0, 2.62, 1.87], [0.0, 0.64, 1.87], [0.0, 5.233, 3.74], [0.0, 3.253, 3.74], [0.0, 0.008, 3.74], [0.0, 8.479, 3.74], [-1.62, 2.618, 4.66], [1.621, 5.864, 4.676], [1.62, 2.621, 4.658], [-1.62, 5.867, 4.671], [-1.62, 5.22, 6.518], [1.627, 5.227, 6.529], [1.619, 3.246, 6.542], [-1.622, 3.239, 6.547], [-0.0, 5.861, 7.45], [0.003, 2.594, 7.442], [0.008, 0.616, 7.482], [-0.007, 7.839, 7.46], [-0.033, 5.196, 9.277], [-3.191, 5.229, 9.341], [-0.034, 3.218, 9.333], [-0.003, 8.464, 9.362], [-1.577, 5.944, 10.232], [1.6, 5.762, 10.236], [1.588, 7.774, 10.286], [1.59, 2.727, 10.339], [1.549, 5.047, 12.063], [-1.334, 6.033, 12.172], [0.668, 8.858, 12.435], [-0.382, 2.423, 12.471], [1.763, 3.01, 13.463], [0.782, 6.723, 13.731], [-0.539, 4.482, 13.829], [0.064, 0.365, 13.82], [0.504, 8.795, 15.193], [-0.306, 2.394, 15.193], [-1.155, 6.39, 15.255], [1.38, 4.88, 15.3], [1.727, 2.992, 16.847], [0.122, 0.396, 16.64], [0.896, 6.913, 16.725], [-0.694, 4.325, 16.66], [-1.138, 6.199, 18.201], [0.566, 8.929, 18.198], [1.345, 5.002, 18.199], [-0.341, 2.331, 18.201], [1.729, 2.996, 19.551], [0.118, 0.39, 19.758], [0.895, 6.912, 19.675], [-0.695, 4.324, 19.739]]}, "structure_relaxed_in_r2scan": {"lattice_angstrom": [[3.239, 5.226, 0.0], [-3.239, 5.226, 0.0], [0.018, -2.587, 36.236]], "species": ["Zn", "Zn", "Zn", "Zn", "Cu", "Cu", "Cu", "Cu", "Zn", "Zn", "Zn", "Zn", "Zn", "Zn", "O", "O", "O", "O", "Zn", "Zn", "Zn", "O", "Zn", "O", "O", "O", "Zn", "Zn", "Zn", "O", "Zn", "O", "Zn", "O", "Zn", "O", "Zn", "O", "Zn", "O", "Zn", "O", "Zn", "O", "Zn", "O", "Zn", "O", "Zn", "O", "Zn", "O", "Zn", "O", "Zn", "O", "Zn", "O", "Zn", "O", "Zn", "Zn", "O", "O", "O", "Zn", "O", "Zn", "Zn", "Zn", "O", "O", "O", "O", "Zn", "Zn", "Zn", "Zn", "Zn", "Zn", "Cu", "Cu", "Cu", "Cu", "Zn", "Zn", "Zn", "Zn", "Cu", "Cu", "Cu", "Cu", "Zn", "Zn", "Zn", "Zn", "Cu", "Cu", "Cu", "Cu"], "cartesian_positions_angstrom": [[1.374, 7.453, -15.248], [2.037, 3.748, -15.206], [-0.34, 4.972, -15.144], [0.51, 0.935, -15.129], [-0.574, 7.079, -13.81], [0.04, 2.948, -13.79], [-2.477, 4.064, -13.719], [1.738, 5.601, -13.463], [-0.424, 4.992, -12.495], [-2.59, 6.216, -12.439], [1.855, 3.416, -12.182], [1.544, 7.622, -12.063], [1.611, 5.378, -10.374], [-1.649, 5.175, -10.3], [-1.642, 3.154, -10.23], [1.67, 3.378, -10.223], [0.007, 0.646, -9.351], [-0.026, 5.84, -9.343], [0.056, 2.638, -9.362], [-0.037, 7.82, -9.284], [-0.005, 10.453, -7.474], [0.01, 3.234, -7.479], [0.006, 5.21, -7.466], [-0.0, 8.476, -7.44], [-1.618, 5.852, -6.546], [1.619, 5.859, -6.543], [1.63, 7.839, -6.536], [-1.621, 7.831, -6.522], [1.62, 5.233, -4.668], [1.618, 3.253, -4.667], [-1.62, 5.229, -4.669], [-1.618, 3.25, -4.672], [0.0, 2.62, -3.74], [0.0, 0.64, -3.74], [0.0, 7.846, -3.74], [0.0, 5.866, -3.74], [0.0, 0.008, -1.87], [0.0, 8.479, -1.87], [0.0, 5.233, -1.87], [0.0, 3.253, -1.87], [1.619, 2.62, -0.935], [-1.619, 5.866, -0.935], [-1.619, 2.62, -0.935], [1.619, 5.866, -0.935], [-1.619, 5.233, 0.935], [-1.619, 3.253, 0.935], [1.619, 5.233, 0.935], [1.619, 3.253, 0.935], [0.0, 7.846, 1.87], [0.0, 5.866, 1.87], [0.0, 2.62, 1.87], [0.0, 0.64, 1.87], [0.0, 5.233, 3.74], [0.0, 3.253, 3.74], [0.0, 0.008, 3.74], [0.0, 8.479, 3.74], [-1.62, 2.618, 4.671], [1.622, 5.864, 4.675], [1.62, 2.622, 4.671], [-1.62, 5.867, 4.669], [-1.618, 5.224, 6.526], [1.633, 5.231, 6.54], [1.622, 3.25, 6.546], [-1.615, 3.244, 6.548], [0.003, 5.869, 7.447], [0.008, 2.604, 7.471], [0.014, 0.627, 7.487], [-0.001, 7.847, 7.481], [-0.03, 5.218, 9.294], [-3.176, 5.26, 9.372], [-0.022, 3.236, 9.348], [0.015, 8.493, 9.359], [-1.562, 6.0, 10.237], [1.604, 5.776, 10.243], [1.597, 7.798, 10.315], [1.616, 2.775, 10.374], [1.556, 5.027, 12.08], [-1.373, 6.053, 12.199], [0.666, 8.85, 12.458], [-0.405, 2.404, 12.512], [1.755, 3.012, 13.489], [0.78, 6.699, 13.74], [-0.558, 4.492, 13.831], [0.052, 0.357, 13.811], [0.527, 8.798, 15.154], [-0.324, 2.383, 15.166], [-1.184, 6.384, 15.232], [1.389, 4.866, 15.276], [1.728, 2.991, 16.789], [0.116, 0.381, 16.617], [0.883, 6.904, 16.689], [-0.687, 4.316, 16.648], [-1.141, 6.21, 18.133], [0.541, 8.915, 18.134], [1.349, 4.991, 18.132], [-0.325, 2.312, 18.135], [1.73, 2.994, 19.477], [0.117, 0.38, 19.649], [0.882, 6.901, 19.578], [-0.685, 4.319, 19.618]]}}], "notes_on_the_results": {"notes": ["at electron barriers under 0.37 eV the Fermi level is inside r²SCAN's own conduction band, whose electrons may hold the barrier up", "the search could add or remove atoms at the chemical potentials given, as if from a reservoir, and the interface energy includes what that gained; had the two crystals been their only source, with pure elements left over, the same cells would give 1.11 J/m², or less if those elements reacted in turn"]}, "run_times": ["structure search with the learned potential PET-MAD (100 atoms): 825 s on 16 vCPUs (AMD EPYC).", "r²SCAN relaxation in our DFT code (100 atoms): 78 s on 16 vCPUs (Intel Xeon).", "r²SCAN single point in our DFT code (100 atoms): 817 s on 16 vCPUs (Intel Xeon)."]}